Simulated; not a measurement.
{"material": "amorphous Si₉₄Ca₆ oxide", "family": "silicate glasses and oxynitrides", "design": {"base": "Si", "second": "Ca", "second_percent": 6, "third": null, "third_percent": 0, "fourth": null, "fourth_percent": 0, "nitrogen": 0}, "nominal_atomic_percent": {"Ca": 2.04, "O": 65.99, "Si": 31.97}, "method": "One cell of this glass, which learned potentials quenched from the melt and DFT then relaxed. One cell's values scatter about the glass's. Springs kept the hot anions from pairing. So fast a quench leaves more disorder than a real glass has, and the composition may really crystallise or unmix. VASP then calculated the cells in r²SCAN+rVV10 at one k-point, without spin. A cell counts as relaxed if no force is over 0.15 eV/Å. A learned potential proposes how the ions follow a strain or a field, and directions in which it slides are pinned. That can leave one cell's modulus a fifth too high. The moduli are Voigt's averages, an upper bound. Neighbours are counted within 1.32 times the cation's usual distance to its three nearest anions, and their means are over the cations. The mean bond length averages each kind of bond's median. The formation energy is from the elements' crystals and molecules, whose runs had their own cutoff and k-meshes, with no correction. The electrons' responses are plain r²SCAN's. The spectrum is of independent electrons on a finer mesh, with the empty bands raised by HSE06's shift. Tauc's line is fitted where α is 30,000 to 200,000 per cm, and no gap is given where it ends well below the cells' lowest transitions. The index is at 633 nm, from ε∞ in a finite field, with that spectrum's dispersion.", "check_against_measurements": {"summary": "Against measurements on dense films and bulk glasses of oxides and oxynitrides, this method's mean error, and its root-mean-square error in a change, were: density 1% low and 5% (45 cases); Young's modulus 18% low and 21% (29 cases); index 1% high and 3% (34 cases); dielectric constant κ 3% low and 37% (76 cases); Tauc gap 13% low and 23% (31 cases, and 1 with no value). Over amorphous materials of all sorts, they were 1% high and 2% for 50 bond lengths, and 1% high and 13% for 53 coordination numbers. No formation energy or thermal conductivity was compared.", "properties": {"density": {"bar": "met", "least_change_taken_as_resolved": "12%"}, "Young's modulus": {"bar": "missed, with an error in a change of 21% (23% among films), against a bar of 11% and 64% for predicting no change", "least_change_taken_as_resolved": "26%"}, "refractive index": {"bar": "missed, with an error in a change of 4.1% among films, against a bar of 3.5% and 19% for predicting no change", "least_change_taken_as_resolved": "7%"}, "dielectric constant κ": {"bar": "missed, with an error in a change of 37% (45% among films), against a bar of 15% and 90% for predicting no change", "least_change_taken_as_resolved": "57%"}, "Tauc gap": {"bar": "missed, with an error in a change of 23%, against a bar of 9% and 39% for predicting no change", "least_change_taken_as_resolved": "26%"}, "mean bond length": {"bar": "missed, with an error in a change of 2.7% among films, against a bar of 2% and 22% for predicting no change", "least_change_taken_as_resolved": "4%"}, "mean coordination number": {"bar": "missed, with an error in a change of 13% (15% among films), against a bar of 10% and 69% for predicting no change", "least_change_taken_as_resolved": "17%"}}}, "atoms_in_the_cell": {"Ca": 2, "O": 66, "Si": 32}, "density_g_per_cm3": 2.382, "youngs_modulus_gpa": 68.024, "mean_coordination": 4.118, "mean_bond_length_angstrom": 1.682, "formation_energy_ev_per_atom": -2.978, "static_dielectric_constant": 4.549, "refractive_index": 1.501, "tauc_gap_ev": 7.079, "bulk_modulus_gpa": 37.584, "shear_modulus_gpa": 28.383, "electronic_dielectric_constant": 2.227, "hse06_gap_between_levels_at_gamma_ev": 6.369, "failures": [], "structure_from_the_learned_potential": {"cubic_cell_side_angstrom": 11.247, "positions_angstrom": {"Ca": [[3.014, 10.54, 4.952], [11.245, 5.357, 2.508]], "O": [[5.973, 9.545, 2.903], [6.762, 7.793, 1.032], [4.591, 7.336, 2.595], [5.471, 3.837, 1.927], [2.313, 8.298, 3.79], [0.962, 9.378, 5.413], [10.45, 7.743, 5.243], [3.065, 0.837, 8.415], [7.571, 10.47, 8.184], [9.029, 2.599, 5.911], [2.211, 3.931, 5.059], [2.423, 1.272, 4.305], [10.394, 0.984, 3.198], [8.672, 5.875, 5.436], [1.014, 6.289, 4.498], [6.771, 9.733, 5.746], [4.209, 2.335, 6.585], [0.847, 1.308, 1.227], [4.963, 10.277, 7.456], [5.398, 2.044, 8.819], [6.69, 5.252, 3.757], [9.399, 8.031, 0.987], [9.609, 11.111, 9.655], [0.91, 8.0, 7.666], [11.199, 8.176, 2.888], [7.374, 5.694, 8.29], [8.412, 0.994, 1.554], [4.635, 8.61, 4.849], [5.262, 1.892, 0.193], [7.791, 9.719, 10.841], [3.569, 6.144, 4.748], [10.02, 3.065, 1.548], [2.633, 10.025, 7.171], [4.761, 5.455, 8.219], [1.054, 5.563, 0.765], [9.473, 0.332, 6.232], [7.806, 3.124, 2.945], [4.468, 8.998, 0.613], [6.359, 3.829, 6.786], [7.529, 3.298, 0.376], [6.493, 8.193, 8.083], [4.827, 10.977, 9.847], [7.96, 0.59, 4.114], [10.748, 5.843, 7.14], [0.706, 3.09, 3.236], [5.584, 2.928, 4.42], [7.254, 0.881, 10.168], [2.066, 5.777, 6.941], [0.116, 10.45, 7.796], [0.773, 0.333, 10.103], [2.35, 10.428, 0.607], [3.232, 5.72, 10.395], [0.4, 2.152, 5.733], [3.272, 3.47, 8.942], [10.723, 1.708, 8.107], [2.07, 7.854, 0.02], [0.912, 6.126, 9.42], [8.925, 7.656, 7.425], [3.078, 9.37, 9.499], [11.051, 10.122, 0.967], [9.173, 9.925, 2.754], [8.211, 7.331, 10.027], [6.115, 6.291, 6.089], [5.362, 4.359, 10.526], [7.193, 7.711, 4.212], [6.701, 1.327, 6.192]], "Si": [[8.03, 8.216, 0.11], [5.457, 8.44, 1.744], [6.202, 8.961, 4.438], [1.532, 2.52, 4.618], [3.034, 9.148, 11.101], [3.722, 10.544, 8.535], [3.73, 7.541, 3.957], [5.655, 1.065, 10.089], [0.934, 11.154, 0.405], [1.773, 6.303, 10.816], [0.654, 8.016, 4.407], [8.201, 1.174, 5.605], [3.908, 2.178, 8.188], [5.877, 3.373, 0.426], [6.435, 9.664, 7.369], [0.859, 6.404, 7.848], [6.113, 5.298, 7.371], [10.322, 1.751, 6.527], [5.697, 2.595, 6.004], [8.96, 0.258, 2.906], [10.949, 0.297, 8.897], [2.202, 5.5, 5.351], [8.048, 10.828, 9.69], [11.149, 2.069, 2.264], [1.134, 9.459, 7.061], [4.13, 4.737, 9.53], [7.196, 6.251, 4.888], [9.725, 6.79, 6.298], [8.424, 2.624, 1.53], [10.262, 9.063, 1.9], [7.766, 7.247, 8.482], [6.35, 3.769, 3.281]]}}, "structure_relaxed_by_dft": {"cubic_cell_side_angstrom": 11.235, "positions_angstrom": {"Ca": [[3.022, 10.524, 4.95], [11.231, 5.341, 2.527]], "O": [[5.98, 9.535, 2.896], [6.772, 7.772, 1.035], [4.599, 7.323, 2.597], [5.458, 3.833, 1.921], [2.332, 8.294, 3.812], [0.953, 9.387, 5.402], [10.444, 7.736, 5.231], [3.049, 0.826, 8.415], [7.564, 10.456, 8.185], [9.008, 2.599, 5.881], [2.204, 3.926, 5.081], [2.42, 1.267, 4.308], [10.379, 0.974, 3.2], [8.671, 5.857, 5.424], [1.023, 6.285, 4.495], [6.786, 9.727, 5.744], [4.186, 2.321, 6.572], [0.867, 1.308, 1.245], [4.958, 10.269, 7.435], [5.379, 2.037, 8.804], [6.682, 5.252, 3.745], [9.411, 8.025, 0.973], [9.606, 11.102, 9.65], [0.876, 8.005, 7.648], [11.21, 8.184, 2.882], [7.362, 5.683, 8.281], [8.403, 0.986, 1.542], [4.658, 8.593, 4.851], [5.252, 1.883, 0.191], [7.784, 9.716, 10.844], [3.58, 6.129, 4.753], [10.015, 3.05, 1.541], [2.633, 10.005, 7.158], [4.744, 5.46, 8.21], [1.035, 5.559, 0.778], [9.45, 0.327, 6.231], [7.798, 3.119, 2.933], [4.477, 8.973, 0.605], [6.331, 3.822, 6.783], [7.518, 3.299, 0.367], [6.483, 8.182, 8.076], [4.828, 10.953, 9.827], [7.932, 0.58, 4.103], [10.739, 5.832, 7.128], [0.698, 3.087, 3.252], [5.583, 2.92, 4.414], [7.247, 0.889, 10.151], [2.072, 5.792, 6.946], [0.129, 10.475, 7.782], [0.776, 0.356, 10.096], [2.37, 10.427, 0.594], [3.213, 5.713, 10.392], [0.395, 2.143, 5.734], [3.253, 3.47, 8.923], [10.686, 1.728, 8.103], [2.064, 7.849, 0.036], [0.902, 6.145, 9.419], [8.913, 7.648, 7.406], [3.076, 9.348, 9.484], [11.054, 10.123, 0.965], [9.162, 9.907, 2.745], [8.212, 7.328, 10.011], [6.111, 6.291, 6.079], [5.344, 4.347, 10.506], [7.21, 7.706, 4.206], [6.682, 1.316, 6.192]], "Si": [[8.034, 8.208, 0.11], [5.466, 8.425, 1.741], [6.222, 8.958, 4.432], [1.529, 2.518, 4.626], [3.039, 9.133, 11.089], [3.715, 10.522, 8.516], [3.747, 7.527, 3.964], [5.645, 1.058, 10.075], [0.95, 11.154, 0.404], [1.757, 6.301, 10.821], [0.661, 8.017, 4.403], [8.181, 1.167, 5.593], [3.886, 2.171, 8.177], [5.864, 3.367, 0.421], [6.432, 9.654, 7.361], [0.853, 6.409, 7.846], [6.096, 5.295, 7.362], [10.297, 1.753, 6.518], [5.679, 2.585, 5.999], [8.944, 0.252, 2.9], [10.94, 0.319, 8.893], [2.206, 5.498, 5.358], [8.044, 10.821, 9.689], [11.14, 2.063, 2.27], [1.123, 9.462, 7.049], [4.11, 4.737, 9.519], [7.195, 6.242, 4.88], [9.718, 6.781, 6.285], [8.416, 2.619, 1.516], [10.265, 9.059, 1.892], [7.758, 7.237, 8.469], [6.34, 3.765, 3.272]]}}, "run_times": ["melt and quench on the learned potential PET-MAD-S 1.6 (with VASP's single points, to correct its pressure), 6 runs (100 atoms): 4,207 to 7,826 s each on 4 vCPUs (AMD EPYC).", "r²SCAN+rVV10 relaxation in VASP, 6 runs (100 atoms): 208 to 312 s each on 16 vCPUs (AMD EPYC, Intel Xeon).", "r²SCAN response to a field in VASP, 4 runs (100 atoms): 765 to 1,646 s each on 16 vCPUs (AMD EPYC, Intel Xeon).", "r²SCAN+rVV10 force constants in VASP, 4 runs (100 atoms): 457 to 824 s each on 16 vCPUs (AMD EPYC, Intel Xeon).", "r²SCAN+rVV10 elastic constants in VASP, 6 runs (100 atoms): 604 to 782 s each on 16 vCPUs (AMD EPYC, Intel Xeon).", "HSE06 levels in VASP, 4 runs (100 atoms): 126 to 223 s each on 16 vCPUs (AMD EPYC).", "r²SCAN optical spectrum in VASP, 4 runs (100 atoms): 366 to 853 s each on 16 vCPUs (AMD EPYC, Intel Xeon).", "r²SCAN response to a field in VASP (again, by damped steps, as the Born charges had missed their sum rule), 2 runs (100 atoms): 2,355 to 2,862 s each on 16 vCPUs (AMD EPYC)."]}